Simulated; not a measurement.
{"material": "amorphous SiO₂/largely crystalline HfO₂ with an oxide layer of 75% Y and 25% Nb", "family": "dipole layers between amorphous silica and largely crystalline hafnia", "design": {"dopant": "Nb", "codopant": "Y", "share": 75}, "added_cations_1e14_per_cm2": {"Nb": 1.81, "Y": 5.44}, "method": "Learned potentials made this structure. NEP89 quenched the two films, and PET-MAD relaxed them, and then, with every mass set to 25 u, melted the middle of the stack at 5000 K, held it at 3200 K for 4.5 ps, cooled it to 1400 K in 9 ps and then to 100 K, and relaxed it. r²SCAN at 500 eV (PAW, Γ point, dipole correction) then relaxed it for up to 12 steps, towards 0.12 eV/Å. Atoms tagged 0 stayed where the potentials put them, and those tagged 2 moved as one body. The undoped stacks' and crystalline oxides' values were calculated beforehand in the DFT code, with the same PAW files. A threshold shift is the vacuum step of a blank, which is the same stack with a layer of HfO₂, less this stack's.", "check_against_measurements": "This method missed its check: for six elements, differences between mean shifts were 0.32 V off, where 0.25 was allowed and predicting no change gives 0.44. That supports a large change's direction, and not its size. The other quantities are unchecked. No measured shift was compared for Nb. Measured with Y alone, in other stacks: −0.14 V for 0.1 nm of its oxide, and −0.22 V for 0.7 nm (Zheng et al., IEEE Transactions on Electron Devices, 2022).", "limits": "There is no silicon channel, gate metal or fixed charge, and the layer was put at the interface by hand. The potentials have no explicit long-range electrostatics. PET-MAD's energies favour large dipoles more than r²SCAN's do, so it probably exaggerates differences between layers. The slab's free faces can set its gap. The melt's height is fixed by an assumed volume for each oxide, which the added thickness mostly repeats.", "note": "This is one small glass. Its step scatters from glass to glass by 0.6 to 1.2 V, depending on the layer, so only the mean of many is a prediction. A state's shares are as the DFT code divides it among the atoms, and another division would give other shares.", "zero_of_the_shifts": "The blank only adds HfO₂ to HfO₂, which should shift nothing, yet its vacuum step lies 0.26 ± 0.05 V from that of the stack with no layer, for an unknown cause. So the zero of these shifts is unsure by about that much, and those from the blank were mostly more negative than the measured ones.", "threshold_shift_of_all_cells_V": {"mean": -0.374, "standard_error": 0.071, "cells": 128, "mean_from_the_stack_with_no_layer": -0.109}, "r2SCAN": {"vacuum_step_hafnia_less_silica_eV": -0.842, "slab_gap_eV": 3.322, "highest_filled_state_shares": {"O": 0.94, "Si": 0.0, "Hf": 0.05, "Y": 0.0, "Nb": 0.0}, "lowest_empty_state_shares": {"O": 0.32, "Si": 0.0, "Hf": 0.03, "Y": 0.03, "Nb": 0.63}, "threshold_shift_V": -0.751, "largest_force_left_eV_per_angstrom": 0.085, "dopants": {"Nb": {"effective_coordination_number": 4.77, "oxygen_bond_angstrom": 1.951, "share_of_its_oxygens_on_Si": 0.1, "share_of_its_oxygens_on_Hf": 0.5}, "Y": {"effective_coordination_number": 6.08, "oxygen_bond_angstrom": 2.299, "share_of_its_oxygens_on_Si": 0.11, "share_of_its_oxygens_on_Hf": 0.74}}, "Si_O_Si_bridges": 46, "oxygens_on_one_Si": 4, "O_O_bonds": 0}, "structure_from_the_learned_potentials": {"cell_angstrom": [10.5, 10.5, 29.0], "elements": "O O O Si O O Si O O Si Si Si O O Si Si O Si O Si O Si Si Si O O Si O Si O O O Si Si O O Si O O Si O O Si O O O O O O O O O O Si O Si Si O O Si O O O O O O O O Si O O O O O O O Hf Hf Hf Hf Hf Hf O Hf O Hf O O O O Hf O Hf O O O Hf O O Hf O O O O O O Hf Hf O O O O Hf Hf O O O O O O O O O O Hf O O O O O Hf Hf Hf Hf O Hf O Hf O O O O O Hf O O Y O O O O Y O O Y O O O Y Nb O O Y Y Nb O", "tags": "1001000010000011101111011111001000101000010000101111001100011000011101012112222121111112122211222211221111112121212121112122212122112222121212211111111111111111111111", "positions_angstrom": [[1.446, 9.845, 12.622], [1.394, 6.51, 7.405], [8.62, 4.161, 5.147], [0.51, 6.528, 11.085], [8.257, 10.079, 8.687], [5.277, 7.773, 5.619], [3.845, 8.242, 6.187], [9.301, 0.424, 6.586], [5.03, 8.273, 10.241], [4.896, 7.31, 8.898], [1.675, 0.043, 8.773], [8.517, 4.153, 8.275], [9.757, 8.275, 7.319], [2.667, 0.768, 7.736], [8.301, 10.032, 10.319], [6.995, 2.309, 10.993], [5.648, 2.537, 11.914], [6.628, 7.547, 6.473], [4.25, 5.949, 9.57], [1.799, 0.761, 11.852], [4.168, 1.831, 9.874], [6.03, 5.938, 12.904], [4.367, 3.67, 6.19], [5.918, 8.655, 11.568], [9.795, 9.821, 10.919], [2.098, 6.138, 11.174], [8.537, 4.752, 11.229], [0.109, 7.662, 12.18], [2.022, 5.938, 6.022], [6.277, 7.185, 8.04], [10.052, 5.256, 11.49], [3.202, 4.806, 6.056], [3.911, 0.792, 6.725], [8.727, 9.536, 7.237], [6.521, 2.725, 9.488], [3.847, 7.892, 7.791], [10.432, 9.265, 12.341], [3.892, 2.138, 5.767], [4.679, 3.568, 7.779], [0.535, 7.675, 8.125], [0.061, 2.708, 6.316], [8.247, 3.18, 11.546], [7.195, 4.681, 5.818], [7.486, 8.92, 6.405], [1.434, 8.998, 8.369], [0.747, 5.16, 5.305], [0.655, 1.745, 12.375], [3.81, 9.864, 5.944], [0.143, 7.061, 9.591], [7.398, 8.846, 10.942], [6.126, 7.532, 12.711], [3.318, 3.833, 11.093], [7.202, 4.192, 7.356], [10.064, 4.243, 5.967], [4.632, 5.616, 12.165], [3.555, 5.43, 10.971], [5.148, 2.332, 8.708], [7.341, 6.294, 5.756], [0.371, 0.977, 8.572], [4.095, 2.433, 11.367], [2.034, 0.259, 10.32], [2.702, 7.331, 5.433], [9.688, 4.899, 7.418], [8.979, 2.593, 8.392], [5.714, 4.137, 5.34], [6.148, 1.795, 20.067], [3.535, 8.356, 14.48], [8.258, 4.951, 9.65], [9.943, 1.676, 7.44], [5.31, 9.825, 12.573], [5.21, 1.019, 7.721], [8.781, 0.879, 15.971], [9.962, 0.833, 23.853], [10.274, 8.942, 16.508], [2.901, 4.39, 20.263], [1.212, 3.226, 21.837], [2.965, 4.644, 22.318], [1.212, 1.981, 23.425], [8.218, 7.226, 23.428], [5.919, 7.417, 17.126], [6.464, 4.645, 22.317], [4.622, 2.968, 19.673], [5.1, 1.982, 17.394], [8.006, 8.77, 19.319], [6.279, 7.334, 19.171], [8.04, 2.191, 19.883], [7.532, 8.722, 17.382], [8.224, 8.475, 21.845], [1.814, 10.058, 17.976], [1.214, 5.754, 22.037], [9.965, 9.89, 22.331], [1.216, 8.476, 21.844], [10.115, 6.957, 16.943], [10.023, 9.407, 19.821], [9.968, 8.522, 23.807], [2.964, 8.524, 23.801], [8.214, 1.979, 23.423], [2.962, 3.276, 23.793], [2.85, 2.084, 19.014], [1.024, 3.245, 19.756], [9.963, 3.275, 23.798], [4.713, 0.505, 22.034], [9.001, 6.952, 18.769], [6.044, 8.329, 15.252], [6.439, 9.647, 20.256], [7.881, 3.078, 18.136], [2.976, 5.721, 18.599], [0.924, 4.144, 16.174], [4.715, 5.758, 22.03], [9.547, 4.909, 17.069], [6.461, 3.275, 23.789], [1.412, 7.326, 18.15], [2.962, 9.892, 22.327], [4.733, 8.63, 19.759], [2.968, 6.081, 23.846], [6.76, 4.43, 20.15], [8.216, 0.502, 22.038], [7.999, 0.526, 18.52], [3.566, 0.097, 15.661], [10.223, 1.781, 19.502], [2.963, 0.836, 23.849], [7.459, 5.463, 12.217], [1.211, 0.503, 22.04], [4.711, 3.232, 21.834], [6.463, 9.893, 22.326], [4.005, 6.423, 16.9], [6.465, 6.082, 23.845], [0.968, 1.766, 16.394], [8.219, 3.226, 21.836], [8.216, 5.755, 22.034], [8.073, 5.099, 18.774], [2.963, 1.488, 17.032], [4.712, 1.981, 23.419], [4.717, 7.228, 23.424], [9.964, 6.08, 23.85], [9.965, 4.641, 22.322], [8.786, 6.977, 15.399], [1.215, 7.227, 23.429], [9.813, 4.372, 20.108], [6.466, 8.524, 23.798], [3.067, 9.805, 20.26], [4.715, 8.48, 21.842], [6.461, 0.835, 23.847], [1.49, 8.751, 19.614], [7.565, 0.821, 10.95], [4.581, 4.463, 18.38], [2.583, 8.449, 16.482], [3.192, 7.245, 19.87], [10.061, 3.615, 14.758], [6.93, 3.04, 15.694], [9.522, 9.823, 13.567], [8.214, 4.879, 15.227], [6.05, 5.36, 14.403], [1.156, 6.079, 15.876], [5.018, 4.242, 16.246], [6.846, 5.558, 17.1], [1.425, 4.421, 18.159], [3.242, 1.431, 12.3], [10.303, 1.502, 14.339], [4.843, 9.587, 14.478], [2.946, 3.35, 16.077], [4.477, 8.819, 17.758], [10.184, 0.392, 17.73], [8.275, 9.145, 15.297], [7.0, 1.515, 16.768], [6.295, 0.308, 15.497]]}, "structure_after_r2SCAN": {"cell_angstrom": [10.5, 10.5, 29.0], "elements": "O O O Si O O Si O O Si Si Si O O Si Si O Si O Si O Si Si Si O O Si O Si O O O Si Si O O Si O O Si O O Si O O O O O O O O O O Si O Si Si O O Si O O O O O O O O Si O O O O O O O Hf Hf Hf Hf Hf Hf O Hf O Hf O O O O Hf O Hf O O O Hf O O Hf O O O O O O Hf Hf O O O O Hf Hf O O O O O O O O O O Hf O O O O O Hf Hf Hf Hf O Hf O Hf O O O O O Hf O O Y O O O O Y O O Y O O O Y Nb O O Y Y Nb O", "tags": "1001000010000011101111011111001000101000010000101111001100011000011101012112222121111112122211222211221111112121212121112122212122112222121212211111111111111111111111", "positions_angstrom": [[1.465, 9.894, 12.587], [1.394, 6.51, 7.405], [8.62, 4.161, 5.147], [0.514, 6.531, 11.057], [8.257, 10.079, 8.687], [5.277, 7.773, 5.619], [3.845, 8.242, 6.187], [9.301, 0.424, 6.586], [5.03, 8.319, 10.169], [4.896, 7.31, 8.898], [1.675, 0.043, 8.773], [8.517, 4.153, 8.275], [9.757, 8.275, 7.319], [2.667, 0.768, 7.736], [8.371, 10.042, 10.293], [7.028, 2.296, 10.983], [5.684, 2.532, 11.906], [6.628, 7.547, 6.473], [4.251, 5.939, 9.525], [1.849, 0.78, 11.79], [4.172, 1.847, 9.874], [6.018, 6.032, 12.793], [4.367, 3.67, 6.19], [5.964, 8.724, 11.437], [9.895, 9.793, 10.777], [2.089, 6.117, 11.107], [8.544, 4.767, 11.213], [0.172, 7.685, 12.142], [2.022, 5.938, 6.022], [6.277, 7.185, 8.04], [10.051, 5.274, 11.476], [3.202, 4.806, 6.056], [3.911, 0.792, 6.725], [8.727, 9.536, 7.237], [6.537, 2.692, 9.479], [3.847, 7.892, 7.791], [10.479, 9.291, 12.236], [3.892, 2.138, 5.767], [4.679, 3.568, 7.779], [0.535, 7.675, 8.125], [0.061, 2.708, 6.316], [8.262, 3.198, 11.543], [7.195, 4.681, 5.818], [7.486, 8.92, 6.405], [1.434, 8.998, 8.369], [0.747, 5.16, 5.305], [0.69, 1.796, 12.156], [3.81, 9.864, 5.944], [0.12, 7.047, 9.57], [7.461, 8.843, 10.851], [6.16, 7.602, 12.563], [3.35, 3.834, 11.111], [7.202, 4.192, 7.356], [10.064, 4.243, 5.967], [4.628, 5.698, 12.074], [3.546, 5.429, 10.918], [5.148, 2.332, 8.708], [7.341, 6.294, 5.756], [0.371, 0.977, 8.572], [4.129, 2.436, 11.37], [2.122, 0.226, 10.291], [2.702, 7.331, 5.433], [9.688, 4.899, 7.418], [8.979, 2.593, 8.392], [5.714, 4.137, 5.34], [6.148, 1.845, 19.659], [3.568, 8.396, 14.135], [8.244, 4.954, 9.64], [9.943, 1.676, 7.44], [5.381, 9.951, 12.342], [5.21, 1.019, 7.721], [8.725, 0.947, 15.66], [9.96, 0.894, 23.451], [10.234, 9.005, 16.184], [2.882, 4.452, 19.87], [1.211, 3.287, 21.435], [2.964, 4.704, 21.916], [1.211, 2.042, 23.023], [8.217, 7.286, 23.026], [5.892, 7.426, 16.786], [6.463, 4.705, 21.916], [4.616, 3.013, 19.281], [5.048, 2.059, 17.066], [8.002, 8.835, 18.973], [6.243, 7.375, 18.826], [8.041, 2.241, 19.534], [7.5, 8.746, 17.059], [8.222, 8.536, 21.444], [1.806, 10.125, 17.576], [1.213, 5.815, 21.636], [9.964, 9.95, 21.929], [1.215, 8.536, 21.443], [10.09, 7.03, 16.604], [10.028, 9.472, 19.446], [9.967, 8.583, 23.406], [2.962, 8.584, 23.399], [8.212, 2.039, 23.021], [2.961, 3.337, 23.391], [2.804, 2.159, 18.631], [1.024, 3.312, 19.364], [9.962, 3.335, 23.396], [4.712, 0.566, 21.632], [8.989, 7.014, 18.42], [6.025, 8.396, 14.968], [6.418, 9.717, 19.862], [7.901, 3.116, 17.77], [2.962, 5.793, 18.242], [0.929, 4.254, 15.787], [4.714, 5.819, 21.628], [9.559, 4.974, 16.725], [6.46, 3.336, 23.387], [1.393, 7.38, 17.788], [2.961, 9.953, 21.925], [4.724, 8.695, 19.366], [2.967, 6.142, 23.444], [6.751, 4.451, 19.764], [8.215, 0.562, 21.637], [8.005, 0.56, 18.189], [3.526, 0.154, 15.328], [10.222, 1.849, 19.135], [2.962, 0.896, 23.447], [7.461, 5.488, 12.181], [1.21, 0.564, 21.638], [4.71, 3.292, 21.433], [6.462, 9.953, 21.925], [3.976, 6.45, 16.533], [6.464, 6.142, 23.444], [0.911, 1.85, 16.027], [8.218, 3.287, 21.435], [8.215, 5.815, 21.632], [8.088, 5.156, 18.43], [2.898, 1.533, 16.67], [4.711, 2.042, 23.017], [4.716, 7.288, 23.023], [9.963, 6.14, 23.449], [9.964, 4.702, 21.921], [8.748, 7.038, 15.073], [1.214, 7.287, 23.027], [9.813, 4.439, 19.715], [6.465, 8.584, 23.396], [3.068, 9.883, 19.857], [4.714, 8.541, 21.44], [6.46, 0.896, 23.445], [1.494, 8.822, 19.223], [7.668, 0.834, 10.965], [4.573, 4.538, 18.037], [2.535, 8.455, 16.079], [3.171, 7.316, 19.505], [10.031, 3.736, 14.398], [6.898, 3.077, 15.352], [9.487, 9.905, 13.343], [8.182, 4.942, 14.939], [5.999, 5.483, 14.282], [1.148, 6.191, 15.498], [4.976, 4.263, 15.929], [6.857, 5.587, 16.8], [1.423, 4.496, 17.766], [3.28, 1.428, 12.301], [10.188, 1.624, 14.058], [4.834, 9.672, 14.22], [2.911, 3.407, 15.697], [4.439, 8.837, 17.372], [10.169, 0.452, 17.386], [8.217, 9.197, 15.016], [6.985, 1.593, 16.473], [6.253, 0.356, 15.241]]}, "run_times": ["melt and quench of 2 cells with the learned potential PET-MAD, 64 runs (166 atoms): 2,129 to 5,341 s each on 4 vCPUs (AMD EPYC, Intel Xeon).", "r²SCAN relaxation, 128 runs (166 atoms): 112 to 781 s each on 16 vCPUs (AMD EPYC, Intel Xeon).", "HSE06 single point, 4 runs (166 atoms): 390 to 720 s each on 16 vCPUs (AMD EPYC, Intel Xeon)."]}